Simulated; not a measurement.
{"material": "an amorphous solid of 51.0% B₂O₃, 40.0% BaO, 9.0% Al₂O₃ by moles", "nominal_atomic_percent": {"Al": 4.74, "B": 26.84, "Ba": 10.53, "O": 57.89}, "how_its_cells_were_made": "The learned potential PET-MAD-S 1.6 cooled 6 melts of about 101 atoms (starting temperature 3200 to 3700 K) at 89 to 100 K/ps, with its pressure corrected to DFT's, to 45% of their starting temperature, and then to 300 K in a few ps. VASP, in r²SCAN+rVV10 without spin, then relaxed each glass's atoms and volume at 0 K. Springs kept the hot anions from pairing. So fast a quench leaves more disorder than a real glass has, and the composition may really crystallise or unmix.", "caution": "Some of these results are doubtful; see the notes after them.", "cell": "Number 2 of 6. One cell's values scatter about the glass's.", "atoms_in_the_cell": {"Al": 5, "B": 27, "Ba": 10, "O": 58}, "structure": {"method": "A learned potential's quench, last relaxed in r²SCAN+rVV10 by our DFT code.", "cubic_cell_side_angstrom": 10.921, "positions_angstrom": {"Al": [[6.18, 8.67, 5.52], [0.72, 6.98, 2.85], [6.07, 2.5, 7.01], [3.03, 2.91, 7.51], [8.71, 5.89, 3.43]], "B": [[10.09, 10.63, 0.63], [3.99, 5.41, 8.42], [8.07, 7.05, 7.93], [7.7, 4.53, 8.51], [10.3, 8.07, 0.81], [2.94, 2.47, 1.1], [0.71, 2.36, 9.14], [2.18, 9.31, 8.32], [9.09, 3.36, 1.86], [6.09, 0.31, 0.97], [0.44, 3.92, 7.14], [1.76, 5.98, 9.0], [6.14, 7.55, 3.0], [1.24, 9.68, 3.99], [5.13, 8.87, 1.44], [2.41, 5.17, 3.2], [5.73, 6.8, 7.36], [3.86, 7.04, 2.31], [10.64, 10.48, 5.88], [0.21, 2.12, 0.85], [8.08, 2.03, 4.93], [6.4, 10.74, 7.26], [2.69, 3.87, 9.93], [7.34, 1.79, 2.65], [9.32, 4.09, 5.6], [1.22, 0.97, 7.22], [8.51, 9.27, 6.9]], "Ba": [[5.61, 4.65, 4.59], [0.25, 7.25, 6.2], [10.13, 5.28, 10.51], [8.57, 9.43, 3.21], [1.02, 2.49, 4.02], [2.27, 10.36, 0.95], [4.64, 0.77, 4.08], [7.3, 9.07, 10.16], [5.9, 3.43, 0.57], [8.7, 1.53, 8.96]], "O": [[8.3, 1.36, 3.76], [9.17, 10.64, 10.61], [9.17, 2.71, 5.5], [3.83, 4.14, 8.93], [10.85, 3.36, 8.27], [1.51, 8.39, 3.6], [0.44, 0.7, 6.08], [5.84, 8.74, 3.83], [7.57, 10.11, 7.71], [0.59, 1.07, 8.45], [8.53, 4.96, 4.94], [2.72, 6.3, 2.33], [1.68, 9.22, 7.16], [2.49, 1.32, 6.96], [4.97, 6.62, 2.94], [7.18, 3.76, 7.52], [0.41, 7.21, 1.12], [9.14, 7.7, 0.28], [5.62, 10.17, 6.29], [3.89, 8.24, 1.61], [7.26, 6.83, 3.41], [6.12, 1.0, 7.88], [7.92, 8.81, 5.69], [9.68, 10.12, 6.74], [8.69, 4.63, 2.18], [3.87, 1.69, 1.66], [6.34, 2.69, 3.04], [0.62, 6.52, 8.63], [7.81, 4.13, 9.78], [10.57, 9.42, 1.21], [8.95, 8.04, 7.71], [1.12, 5.37, 3.61], [3.28, 3.53, 0.26], [2.67, 9.42, 9.47], [1.97, 10.76, 3.69], [10.45, 4.53, 6.25], [10.89, 9.76, 4.72], [9.98, 7.06, 3.5], [2.13, 2.7, 9.21], [1.74, 3.94, 6.78], [2.99, 6.32, 8.39], [4.51, 3.05, 6.55], [6.88, 2.0, 5.53], [1.61, 2.16, 1.32], [1.83, 5.0, 9.99], [10.73, 0.76, 1.23], [8.22, 2.34, 1.58], [10.91, 2.43, 10.38], [6.73, 7.46, 8.06], [6.37, 0.91, 10.76], [6.29, 8.17, 1.61], [5.11, 10.14, 0.96], [6.71, 0.47, 2.2], [3.21, 4.16, 3.51], [10.45, 3.16, 1.68], [5.22, 5.7, 7.97], [8.38, 5.75, 8.12], [5.42, 7.18, 6.12]]}}, "density": {"method": "The volume that VASP's r²SCAN+rVV10 gave after the learned potential's quench.", "known_error": "It was 4% from the measured density (root mean square) in 45 oxide glasses and dense films.", "g_per_cm3": 3.48}, "thermal_conductivity": {"method": "Calculated by the harmonic theory of Allen and Feldman, in r²SCAN+rVV10 without spin, by our plane-wave PAW DFT code. That relaxed the cell's atoms again at its volume, to 0.003 eV/Å, and found its force constants by perturbation theory, at 500 eV and Γ. They were interpolated to 4×4×4 wavevectors, with the long-ranged forces of the Born charges. A mode's diffusivity sums its couplings to the others by the heat flux, and we gave that sum's delta function a Gaussian's standard deviation of 1.7 meV, which is four spacings of the lower half of the modes. The modes have Bose–Einstein statistics, and the structure is frozen at every temperature. Anharmonicity, the long free paths of sound waves, any electrons' heat and a film's interfaces are left out.", "known_error": "It usually reads low, and it failed its check on films. For about 55 bulk oxide glasses at room temperature, it gave a median 0.8 of the measured value, and 0.65 to 1.1 for eight in ten. About a quarter of those were measured as diffusivities, which we multiplied by our own heat capacities. For 19 oxide and nitride films the median was 0.8 too, but that range was 0.5 to 1.6, and it predicted the changes between one laboratory's films no better than assuming none. In–Zn and In–Ga–Zn oxides read 0.45 to 0.75, and no oxide of Hf or Zr could be checked. Other temperatures are nearly unchecked, and the cold values can be much lower still, as Si₃N₄'s was at 100 K.", "cautions": ["Some of these results are doubtful; see the notes after them."], "at_300_k_w_per_m_k": 0.521, "along_x_y_and_z_at_300_k_w_per_m_k": [0.557, 0.611, 0.396], "by_temperature_w_per_m_k": {"100 K": 0.299, "150 K": 0.382, "200 K": 0.441, "250 K": 0.486, "300 K": 0.521, "400 K": 0.573, "500 K": 0.609, "600 K": 0.634}, "notes_on_the_results": {"cautions": ["In this cell, some interpolated modes away from Γ are imaginary, and are left out."]}}, "dielectric_response": {"method": "Perturbation theory in r²SCAN+rVV10 by our DFT code, on a shifted 2×2×2 mesh, with the ions' part from the harmonic modes at Γ. One soft mode can dominate that part in a cell.", "known_error": "These weren't themselves checked against measurements. In 356 oxide cells both constants were a median 2% above those of a method in VASP, whose static constant erred by about 25% against measured oxides. That one was 1.6 to 1.8 times too high for five of nine films with much La or Zr, and only 0.4 to 0.6 of the four highest measured constants, those of Nb₂O₅, SrTa₂O₆, LaLuO₃ and a bismuth borate.", "electronic_dielectric_constant": 2.64, "static_dielectric_constant": 8.76, "mean_born_charges_e": {"Al": 2.7, "B": 2.18, "Ba": 2.65, "O": -1.71}}, "notes_on_the_results": {"caution": ["In this cell, as last relaxed in r²SCAN+rVV10 by our DFT code, boron has only two neighbours within 2 Å at 1 of 27 sites. The learned potential's fast quench often leaves such atoms, which a real glass needn't have. In r²SCAN+rVV10, cells with them typically have a harmonic mode at 1,800 to 2,100 cm⁻¹, which cells without them lack."]}, "run_times": ["r²SCAN+rVV10 relaxation, perturbation theory with a field and Allen–Feldman sums in our DFT code (100 atoms): 456 s on 16 vCPUs (AMD EPYC)."]}